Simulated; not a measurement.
{"material": "Pd(001) on Si-ended Ti₃SiC₂(0001) (312 MAX structure)", "family": "metal films on ceramics with which they would react", "design": {"metal": "Pd(001)", "substrate": "Ti3SiC2(0001):Si"}, "interface": "Pd(001) on Si-ended Ti₃SiC₂(0001) (312 MAX structure)", "metal_structure": "fcc", "model": "A clean film on a clean face, at 0 K. It is strained to a common cell with at least six of its atoms to a layer, and never to a smaller one or a multiple of that, even where the two lattices match, so it usually meets the face at many different sites. The work of adhesion is the work to part them, or twice the metal's surface energy if that is less. The contact angle follows from it by the Young–Dupré equation.", "method": "r²SCAN+rVV10 with PAW at 450 eV, in the DFT code. The learned potential PET-MAD searched for the face's reconstruction and the film's placing, and DFT relaxed the lowest that it found, with the ceramic's lower half held and the film's outer layers rigid. There is no dipole correction. Each material's crystal and surface energy, and an insulator's band edges, were calculated once beforehand, and aren't among this design's timed runs.", "check_against_measurements": {"summary": "This method failed its check. On 45 pairs that would react, changes in the work of adhesion were 1.3 J/m² from those of liquid drops, mostly read at second hand, where 0.45 was allowed and predicting none gives 0.94. Under half of the large changes had the right sign. The drops' works were divided by 0.78, for temperature. A real drop lies on the products of its reaction, while this film lies on the unreacted crystal. The angle was not scored, and the height and any barrier are unchecked.", "properties": {}}, "warnings": ["This face's ending names its highest atoms, or an ionic crystal's highest cation, which needn't make up its whole outer plane."], "caution": "Some of these results are doubtful; see the notes after them.", "work_of_adhesion_J_per_m2": 4.2, "work_to_part_J_per_m2": 5.35, "work_to_part_before_sides_relax_J_per_m2": 5.98, "work_to_part_by_PET_MAD_J_per_m2": 5.15, "given_back_as_sides_relax_J_per_m2": {"film": 0.26, "ceramic": 0.37}, "contact_angle_degrees": 0, "metal_surface_energy_J_per_m2": 2.1, "ceramic_surface_energy_mean_of_both_faces_J_per_m2": 3.21, "first_layer_above_highest_ceramic_atom_angstrom": 1.54, "first_layer_to_nearest_ceramic_atom": {"Pd–Ti": {"least_angstrom": 3.53, "mean_angstrom": 3.81, "film_atoms": 8, "film_atoms_near_the_least": 5, "near_means_within_angstrom": 0.35}, "Pd–C": {"least_angstrom": 4.75, "mean_angstrom": 5.0, "film_atoms": 8, "film_atoms_near_the_least": 4, "near_means_within_angstrom": 0.35}, "Pd–Si": {"least_angstrom": 2.3, "mean_angstrom": 2.37, "film_atoms": 8, "film_atoms_near_the_least": 8, "near_means_within_angstrom": 0.35}}, "in_the_top_angstrom_of_a_cell_of_the_bare_face": "1 Si", "area_angstrom2": 56.8, "film_principal_strains": [-0.0265, -0.0365], "angle_as_laid_between_film_shortest_in_plane_bond_and_face_shortest_repeat_degrees": 0.0, "k_mesh": [5, 3, 1], "crystals": ["Ti₃SiC₂ is indexed in P63/mmc, with a = 3.062 Å, c = 17.650 Å, as DFT relaxed it. It started from the Crystallography Open Database's entry 9009647, which PET-MAD relaxed first."], "structure_relaxed_by_PET_MAD": {"cell_angstrom": [[-4.592, 2.651, 0.0], [-3.062, -10.605, 0.0], [0.0, 0.0, 34.513]], "elements": ["Ti", "Ti", "Ti", "Ti", "Ti", "Ti", "Ti", "C", "C", "C", "C", "C", "C", "C", "Ti", "Ti", "Ti", "Ti", "Ti", "Ti", "Ti", "C", "C", "C", "C", "C", "C", "C", "Ti", "Ti", "Ti", "Ti", "Ti", "Ti", "Ti", "Si", "Si", "Si", "Si", "Si", "Si", "Si", "Ti", "Ti", "Ti", "Ti", "Ti", "Ti", "Ti", "C", "C", "C", "C", "C", "C", "C", "Ti", "Ti", "Ti", "Ti", "Ti", "Ti", "Ti", "C", "C", "C", "C", "C", "C", "C", "Ti", "Ti", "Ti", "Ti", "Ti", "Ti", "Ti", "Si", "Si", "Si", "Si", "Si", "Si", "Si", "Pd", "Pd", "Pd", "Pd", "Pd", "Pd", "Pd", "Pd", "Pd", "Pd", "Pd", "Pd", "Pd", "Pd", "Pd", "Pd", "Pd", "Pd", "Pd", "Pd", "Pd", "Pd", "Pd", "Pd", "Pd", "Pd", "Pd", "Pd", "Pd", "Pd", "Pd", "Pd"], "positions_angstrom": [[-3.06, -8.837, 5.5], [-6.122, -3.534, 5.5], [-4.591, -6.186, 5.5], [-4.591, -0.883, 5.5], [-3.06, -3.534, 5.5], [-6.122, -8.837, 5.5], [-1.53, -0.883, 5.5], [-6.122, -7.069, 6.531], [-4.591, -4.418, 6.531], [-3.061, -7.069, 6.531], [-3.061, -1.767, 6.531], [-1.53, -4.418, 6.531], [-4.591, -9.721, 6.531], [-4.591, 0.885, 6.531], [-4.592, -7.953, 7.865], [-3.061, -5.302, 7.865], [-6.122, -5.302, 7.865], [-1.53, -2.651, 7.865], [-4.592, -2.651, 7.865], [-7.653, -7.953, 7.865], [-3.061, 0.001, 7.865], [-3.061, -8.837, 9.128], [-6.123, -3.534, 9.128], [-4.592, -6.186, 9.128], [-4.592, -0.883, 9.128], [-3.061, -3.534, 9.128], [-6.123, -8.837, 9.128], [-1.53, -0.883, 9.128], [-6.123, -7.07, 10.231], [-4.592, -4.418, 10.231], [-3.061, -7.07, 10.231], [-3.061, -1.767, 10.231], [-1.531, -4.418, 10.231], [-4.592, -9.721, 10.231], [-4.592, 0.884, 10.231], [-4.592, -7.954, 12.272], [-3.062, -5.303, 12.272], [-6.123, -5.303, 12.272], [-1.531, -2.651, 12.272], [-4.592, -2.651, 12.272], [0.0, 0.0, 12.272], [-3.062, 0.0, 12.272], [-6.121, -7.068, 14.306], [-4.59, -4.417, 14.304], [-3.061, -7.07, 14.306], [-3.058, -1.764, 14.304], [-1.53, -4.415, 14.303], [-1.528, 0.887, 14.306], [-4.589, 0.889, 14.306], [-3.06, -8.84, 15.415], [-6.122, -3.537, 15.41], [-4.591, -6.187, 15.414], [-4.589, -0.881, 15.411], [-3.059, -3.535, 15.41], [-6.119, -8.835, 15.415], [-1.528, -0.882, 15.413], [-4.587, -7.952, 16.719], [-3.058, -5.31, 16.703], [-6.127, -5.301, 16.714], [-1.521, -2.645, 16.704], [-4.602, -2.642, 16.702], [-7.651, -7.953, 16.719], [-3.06, 0.008, 16.714], [-6.125, -7.085, 18.002], [-4.615, -4.428, 17.98], [-3.049, -7.065, 18.021], [-3.062, -1.738, 17.98], [-1.521, -4.423, 17.988], [-4.578, -9.71, 18.002], [-4.59, 0.874, 18.021], [-3.034, -8.826, 19.119], [-6.122, -3.515, 19.141], [-4.604, -6.191, 19.095], [-4.607, -0.888, 19.139], [-3.076, -3.522, 19.02], [-3.054, 1.745, 19.116], [-1.528, -0.863, 19.099], [-4.652, -8.652, 21.286], [-3.214, -5.144, 21.01], [-5.827, -5.191, 21.248], [-1.737, -2.591, 21.013], [-4.325, -2.808, 21.268], [-2.499, -10.218, 21.284], [-3.018, -0.32, 21.251], [-4.94, -0.883, 22.64], [-6.303, -3.244, 22.634], [-7.517, -5.641, 22.897], [-8.865, -7.984, 22.836], [-7.273, 0.421, 23.066], [-8.601, -1.878, 23.066], [-5.177, -6.902, 22.832], [-6.536, -9.237, 22.9], [-3.075, -0.413, 25.03], [-4.466, -2.731, 25.044], [-5.777, -5.094, 25.03], [-7.075, -7.434, 25.006], [-5.362, 0.871, 24.994], [-6.709, -1.435, 24.993], [-8.032, -3.754, 24.992], [-9.35, -6.072, 25.004], [-4.896, -0.936, 27.068], [-6.236, -3.256, 27.068], [-7.575, -5.576, 27.068], [-8.914, -7.896, 27.068], [-7.192, 0.39, 27.068], [-8.532, -1.93, 27.068], [-5.279, -6.902, 27.068], [-6.618, -9.221, 27.068], [-3.078, -0.439, 29.014], [-4.418, -2.759, 29.014], [-5.757, -5.079, 29.014], [-7.097, -7.399, 29.014], [-5.375, 0.887, 29.014], [-6.714, -1.433, 29.014], [-8.053, -3.753, 29.014], [-9.393, -6.073, 29.014]]}, "structure_relaxed_by_DFT": {"cell_angstrom": [[-4.592, 2.651, 0.0], [-3.062, -10.605, 0.0], [0.0, 0.0, 34.513]], "elements": ["Ti", "Ti", "Ti", "Ti", "Ti", "Ti", "Ti", "C", "C", "C", "C", "C", "C", "C", "Ti", "Ti", "Ti", "Ti", "Ti", "Ti", "Ti", "C", "C", "C", "C", "C", "C", "C", "Ti", "Ti", "Ti", "Ti", "Ti", "Ti", "Ti", "Si", "Si", "Si", "Si", "Si", "Si", "Si", "Ti", "Ti", "Ti", "Ti", "Ti", "Ti", "Ti", "C", "C", "C", "C", "C", "C", "C", "Ti", "Ti", "Ti", "Ti", "Ti", "Ti", "Ti", "C", "C", "C", "C", "C", "C", "C", "Ti", "Ti", "Ti", "Ti", "Ti", "Ti", "Ti", "Si", "Si", "Si", "Si", "Si", "Si", "Si", "Pd", "Pd", "Pd", "Pd", "Pd", "Pd", "Pd", "Pd", "Pd", "Pd", "Pd", "Pd", "Pd", "Pd", "Pd", "Pd", "Pd", "Pd", "Pd", "Pd", "Pd", "Pd", "Pd", "Pd", "Pd", "Pd", "Pd", "Pd", "Pd", "Pd", "Pd", "Pd"], "positions_angstrom": [[-3.06, -8.837, 5.5], [-6.122, -3.534, 5.5], [-4.591, -6.186, 5.5], [-4.591, -0.883, 5.5], [-3.06, -3.534, 5.5], [-6.122, -8.837, 5.5], [-1.53, -0.883, 5.5], [-6.122, -7.069, 6.531], [-4.591, -4.418, 6.531], [-3.061, -7.069, 6.531], [-3.061, -1.767, 6.531], [-1.53, -4.418, 6.531], [-4.591, -9.721, 6.531], [-4.591, 0.885, 6.531], [-4.592, -7.953, 7.865], [-3.061, -5.302, 7.865], [-6.122, -5.302, 7.865], [-1.53, -2.651, 7.865], [-4.592, -2.651, 7.865], [-7.653, -7.953, 7.865], [-3.061, 0.001, 7.865], [-3.061, -8.837, 9.128], [-6.123, -3.534, 9.128], [-4.592, -6.186, 9.128], [-4.592, -0.883, 9.128], [-3.061, -3.534, 9.128], [-6.123, -8.837, 9.128], [-1.53, -0.883, 9.128], [-6.123, -7.07, 10.231], [-4.592, -4.418, 10.231], [-3.061, -7.07, 10.231], [-3.061, -1.767, 10.231], [-1.531, -4.418, 10.231], [-4.592, -9.721, 10.231], [-4.592, 0.884, 10.231], [-4.592, -7.954, 12.272], [-3.062, -5.303, 12.272], [-6.123, -5.303, 12.272], [-1.531, -2.651, 12.272], [-4.592, -2.651, 12.272], [0.0, 0.0, 12.272], [-3.062, 0.0, 12.272], [-6.123, -7.068, 14.292], [-4.594, -4.414, 14.296], [-3.062, -7.066, 14.294], [-3.066, -1.768, 14.296], [-1.534, -4.416, 14.297], [-1.532, 0.883, 14.292], [-4.596, 0.882, 14.294], [-3.063, -8.836, 15.395], [-6.125, -3.53, 15.407], [-4.594, -6.181, 15.401], [-4.597, -0.883, 15.407], [-3.066, -3.532, 15.407], [-6.125, -8.836, 15.395], [-1.536, -0.883, 15.401], [-4.59, -7.951, 16.672], [-3.067, -5.298, 16.687], [-6.123, -5.294, 16.679], [-1.536, -2.647, 16.687], [-4.6, -2.646, 16.688], [-7.655, -7.956, 16.671], [-3.068, -0.003, 16.678], [-6.129, -7.08, 17.933], [-4.606, -4.426, 17.974], [-3.06, -7.053, 17.968], [-3.06, -1.749, 17.973], [-1.539, -4.414, 17.974], [-4.586, -9.71, 17.933], [-4.606, 0.876, 17.967], [-3.041, -8.828, 19.036], [-6.134, -3.516, 19.093], [-4.628, -6.208, 19.069], [-4.614, -0.883, 19.091], [-3.072, -3.526, 19.056], [-3.06, 1.747, 19.034], [-1.529, -0.84, 19.07], [-4.601, -8.741, 21.163], [-3.257, -5.35, 21.046], [-5.989, -5.141, 21.136], [-1.577, -2.451, 21.053], [-4.318, -2.811, 21.255], [-2.383, -10.209, 21.163], [-3.149, -0.188, 21.13], [-4.851, -0.879, 22.679], [-6.264, -3.317, 22.673], [-7.494, -5.828, 22.894], [-8.836, -8.195, 22.532], [-7.252, 0.34, 23.079], [-8.524, -1.855, 23.077], [-4.984, -6.825, 22.549], [-6.36, -9.164, 22.898], [-2.992, -0.424, 24.963], [-4.402, -2.767, 25.032], [-5.727, -5.158, 24.964], [-6.999, -7.496, 24.96], [-5.294, 0.852, 24.918], [-6.63, -1.482, 24.977], [-7.981, -3.804, 24.919], [-9.258, -6.108, 24.959], [-4.826, -0.975, 27.012], [-6.165, -3.295, 27.012], [-7.505, -5.615, 27.012], [-8.844, -7.935, 27.012], [-7.122, 0.351, 27.012], [-8.462, -1.969, 27.012], [-5.209, -6.941, 27.012], [-6.548, -9.261, 27.012], [-3.008, -0.478, 28.958], [-4.348, -2.798, 28.958], [-5.687, -5.118, 28.958], [-7.026, -7.438, 28.958], [-5.304, 0.848, 28.958], [-6.644, -1.472, 28.958], [-7.983, -3.792, 28.958], [-9.323, -6.112, 28.958]]}, "work_of_adhesion_is_capped": "The calculated work to part is larger than the metal's own work of cohesion, so the work of adhesion is the latter. The work to part is the interface's, and a margin of under about 0.1 J/m² doesn't settle which would break first.", "notes_on_the_results": {"known_limit": "The work to part is the strained film's, while the metal's surface energy is the unstrained one. The contact angle, the cap on the work of adhesion and any interface energy therefore mix the two, and may be biased where the strain changes the film's area by over 5%, as it does in this cell. The size of that bias wasn't calculated. ", "warnings": ["By PET-MAD's energies of known phases, these two would react, by 0.28 eV an atom. This is their contact before any new phase has grown."]}, "run_times": ["search of a film's placings with PET-MAD (116 atoms): 78 s on 16 vCPUs (AMD EPYC).", "r²SCAN+rVV10 relaxation of a slab, 5 runs (32 to 116 atoms): 70 to 1,087 s each on 16 vCPUs (AMD EPYC, Intel Xeon)."]}